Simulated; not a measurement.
{"formula": "CaGa2O4", "space_group": "P2_1/c", "property": "phonon spectrum", "method": {"name": "harmonic phonons by finite displacements in r²SCAN", "program": "The DFT code for the forces and phonopy 4.13 for the interpolation, with our own scripts for the force constants and sums", "known_error": "In our tests of r²SCAN on insulators without moments, the highest optical frequency at Γ, without any longitudinal shift, was typically 1.3% from the measured one (91 crystals) and the entropy at 298 K 1.2% (62), with nine in ten within about 6 and 4%, but one soft polar mode was 30% too low."}, "notes": ["The force constants are from frozen waves at 8 distinct wavevectors, on a superlattice that is at least 15 Å across.", "The LO–TO splitting is from Born charges and ε∞ found by perturbation theory with r²SCAN.", "The optical frequencies at Γ are without the shift of the longitudinal modes.", "The sums over the modes are given whether or not the crystal survives to each temperature, and leave out anharmonicity and thermal expansion.", "An instability between the calculated wavevectors could be missed, as could a weak one to a uniform strain.", "The Debye temperature is that of a Debye spectrum with the same mean frequency, and can lie far from the usual one, which rests on the sound waves.", "The dispersion's lines are in the reciprocal axes of the conventional cell, and run from Γ up to the wave that doubles the primitive cell. A point with * is interpolated, which is least sure for the lowest branches, and can make a real mode imaginary. At ζ = 0 the longitudinal modes have their shift for that direction. Only the lowest and the highest modes are listed, and … stands for the rest.", "Wavevectors q are in the reciprocal axes of the conventional cell.", "The remaining notes are on the crystal's structure and ground state.", "The gap in r²SCAN is typically 20 to 30% too narrow, by our tests."], "structure": {"cell": {"a": 7.967, "b": 8.807, "c": 10.588, "beta": 94.86}, "sites": [["Ca", "4e", -0.0009, 0.2127, 0.1297], ["Ca", "4e", 0.4615, 0.236, 0.1468], ["Ga", "4e", 0.1749, 0.554, 0.1392], ["Ga", "4e", 0.2356, 0.059, 0.3698], ["Ga", "4e", 0.2898, 0.6096, 0.6177], ["Ga", "4e", 0.3011, 0.0951, 0.8907], ["O", "4e", 0.029, 0.5285, 0.825], ["O", "4e", 0.1362, 0.7426, 0.0702], ["O", "4e", 0.2085, 0.0703, 0.044], ["O", "4e", 0.2317, 0.2454, 0.2856], ["O", "4e", 0.2753, 0.0848, 0.5411], ["O", "4e", 0.2752, 0.587, 0.303], ["O", "4e", 0.3723, 0.5633, 0.7819], ["O", "4e", 0.4871, 0.6639, 0.5525]], "relaxed_in": "r²SCAN", "starting_structure": "a measured one from the Crystallography Open Database"}, "values": {"has_imaginary_modes": false, "highest_frequency_cm-1": 786, "optical_frequencies_at_gamma_cm-1": [55, 65, 72, 74, 79, 80, 83, 84, 89, 91, 95, 98, 107, 110, 110, 115, 117, 124, 124, 126, 128, 131, 133, 133, 135, 135, 141, 143, 144, 146, 149, 150, 151, 158, 160, 161, 162, 170, 174, 175, 175, 177, 186, 186, 191, 195, 198, 200, 201, 201, 204, 206, 209, 211, 213, 215, 215, 224, 224, 226, 229, 229, 235, 238, 241, 244, 247, 250, 250, 254, 255, 262, 262, 264, 266, 269, 269, 272, 275, 281, 284, 286, 288, 289, 292, 294, 295, 308, 308, 311, 315, 325, 332, 338, 341, 346, 358, 359, 372, 379, 385, 476, 476, 477, 486, 488, 489, 498, 498, 501, 501, 502, 511, 516, 518, 524, 524, 525, 527, 534, 537, 540, 541, 549, 559, 561, 562, 564, 564, 591, 602, 604, 613, 621, 623, 625, 631, 635, 636, 638, 651, 653, 655, 659, 666, 677, 681, 682, 690, 690, 713, 715, 716, 727, 736, 740, 743, 752, 754, 756, 758, 759, 762, 768, 770], "highest_longitudinal_frequency_at_gamma_cm-1": 786, "frequencies_at_zone_boundary_cm-1": {"q = (0, 0, 1/2)": [42, 42, 49, 49, 71, 71, 78, 78, 89, 89, 90, 90, 100, 100, 107, 107, 109, 109, 114, 114, 119, 119, 120, 120, 126, 126, 129, 129, 131, 131, 138, 138, 147, 147, 151, 151, 160, 160, 170, 170, 172, 172, 177, 177, 184, 184, 189, 189, 190, 190, 199, 199, 203, 203, 205, 205, 211, 211, 217, 217, 219, 219, 231, 231, 241, 241, 244, 244, 248, 248, 252, 252, 255, 255, 260, 260, 267, 267, 272, 272, 278, 278, 283, 283, 286, 286, 290, 290, 298, 298, 305, 305, 315, 315, 333, 333, 337, 337, 353, 353, 370, 370, 379, 379, 476, 476, 482, 482, 491, 491, 497, 497, 501, 501, 511, 511, 520, 520, 523, 523, 531, 531, 536, 536, 543, 543, 552, 552, 569, 569, 578, 578, 592, 592, 612, 612, 621, 621, 633, 633, 640, 640, 647, 647, 656, 656, 668, 668, 678, 678, 686, 686, 712, 712, 718, 718, 737, 737, 745, 745, 753, 753, 759, 759, 761, 761, 770, 770], "q = (0, 1/2, 0)": [42, 42, 54, 54, 75, 75, 81, 81, 89, 89, 97, 97, 100, 100, 107, 107, 114, 114, 117, 117, 121, 121, 129, 129, 130, 130, 134, 134, 134, 134, 145, 145, 150, 150, 157, 157, 160, 160, 162, 162, 168, 168, 171, 171, 184, 184, 185, 185, 188, 188, 195, 195, 201, 201, 203, 203, 208, 208, 220, 220, 230, 230, 232, 232, 234, 234, 240, 240, 243, 243, 248, 248, 254, 254, 258, 258, 263, 263, 274, 274, 279, 279, 283, 283, 291, 291, 292, 292, 296, 296, 311, 311, 311, 311, 329, 329, 338, 338, 350, 350, 374, 374, 381, 381, 480, 480, 486, 486, 490, 490, 496, 496, 501, 501, 509, 509, 516, 516, 527, 527, 529, 529, 535, 535, 546, 546, 556, 556, 562, 562, 577, 577, 598, 598, 609, 609, 619, 619, 629, 629, 638, 638, 649, 649, 653, 653, 669, 669, 682, 682, 689, 689, 703, 703, 724, 724, 736, 736, 746, 746, 753, 753, 759, 759, 761, 761, 770, 770], "q = (1/2, 0, 0)": [48, 58, 59, 67, 68, 70, 81, 81, 82, 85, 85, 86, 92, 98, 100, 101, 108, 108, 113, 114, 120, 121, 121, 123, 125, 127, 132, 137, 138, 139, 142, 148, 148, 152, 153, 158, 159, 159, 163, 167, 171, 172, 173, 177, 179, 184, 185, 189, 190, 194, 198, 199, 199, 204, 204, 206, 212, 212, 213, 219, 220, 221, 230, 233, 236, 237, 237, 239, 248, 250, 253, 253, 254, 258, 259, 260, 266, 267, 268, 269, 270, 277, 278, 283, 286, 288, 292, 297, 297, 301, 307, 314, 317, 323, 329, 336, 343, 350, 351, 354, 369, 375, 378, 384, 473, 475, 480, 482, 488, 493, 496, 497, 500, 505, 506, 509, 511, 524, 528, 529, 529, 531, 534, 534, 540, 542, 542, 543, 574, 575, 578, 585, 594, 596, 600, 606, 623, 625, 626, 628, 635, 638, 644, 649, 654, 659, 660, 675, 678, 688, 690, 692, 696, 704, 710, 719, 734, 735, 736, 737, 757, 757, 759, 760, 764, 772, 775, 783], "q = (1/2, 1/2, 1/2)": [51, 51, 69, 69, 69, 69, 82, 82, 95, 95, 98, 98, 102, 102, 110, 110, 111, 111, 116, 116, 117, 117, 123, 123, 133, 133, 135, 135, 141, 141, 142, 142, 147, 147, 157, 157, 161, 161, 167, 167, 169, 169, 176, 176, 180, 180, 183, 183, 186, 186, 193, 193, 197, 197, 201, 201, 211, 211, 213, 213, 221, 221, 222, 222, 235, 235, 235, 235, 246, 246, 250, 250, 253, 253, 260, 260, 272, 272, 275, 275, 278, 278, 281, 281, 286, 286, 290, 290, 306, 306, 307, 307, 316, 316, 340, 340, 346, 346, 356, 356, 373, 373, 374, 374, 477, 477, 485, 485, 486, 486, 495, 495, 506, 506, 507, 507, 520, 520, 529, 529, 529, 529, 533, 533, 541, 541, 547, 547, 570, 570, 581, 581, 595, 595, 608, 608, 622, 622, 623, 623, 642, 642, 650, 650, 656, 656, 664, 664, 680, 680, 687, 687, 708, 708, 713, 713, 735, 735, 736, 736, 757, 757, 761, 761, 765, 765, 780, 780], "q = (1/2, 0, 1/2)": [56, 56, 66, 66, 73, 73, 78, 78, 86, 86, 94, 94, 97, 97, 101, 101, 108, 108, 115, 115, 116, 116, 117, 117, 126, 126, 133, 133, 134, 134, 138, 138, 149, 149, 158, 158, 164, 164, 168, 168, 170, 170, 175, 175, 179, 179, 186, 186, 191, 191, 197, 197, 198, 198, 205, 205, 213, 213, 218, 218, 225, 225, 229, 229, 235, 235, 239, 239, 244, 244, 251, 251, 254, 254, 262, 262, 270, 270, 274, 274, 276, 276, 283, 283, 288, 288, 295, 295, 300, 300, 305, 305, 318, 318, 330, 330, 345, 345, 354, 354, 368, 368, 388, 388, 474, 474, 479, 479, 490, 490, 500, 500, 502, 502, 506, 506, 518, 518, 524, 524, 530, 530, 536, 536, 541, 541, 543, 543, 565, 565, 590, 590, 595, 595, 605, 605, 624, 624, 626, 626, 638, 638, 648, 648, 653, 653, 667, 667, 679, 679, 692, 692, 702, 702, 715, 715, 735, 735, 736, 736, 758, 758, 760, 760, 767, 767, 780, 780], "q = (0, 1/2, 1/2)": [58, 58, 68, 68, 76, 76, 81, 81, 88, 88, 93, 93, 98, 98, 99, 99, 118, 118, 118, 118, 122, 122, 126, 126, 132, 132, 134, 134, 140, 140, 141, 141, 143, 143, 150, 150, 156, 156, 161, 161, 168, 168, 173, 173, 184, 184, 186, 186, 197, 197, 197, 197, 199, 199, 202, 202, 208, 208, 218, 218, 220, 220, 230, 230, 234, 234, 241, 241, 245, 245, 251, 251, 255, 255, 256, 256, 266, 266, 270, 270, 273, 273, 288, 288, 293, 293, 294, 294, 303, 303, 309, 309, 319, 319, 325, 325, 338, 338, 350, 350, 371, 371, 380, 380, 482, 482, 482, 482, 493, 493, 493, 493, 506, 506, 512, 512, 516, 516, 521, 521, 527, 527, 532, 532, 550, 550, 553, 553, 570, 570, 573, 573, 602, 602, 604, 604, 620, 620, 626, 626, 644, 644, 650, 650, 653, 653, 670, 670, 684, 684, 686, 686, 704, 704, 719, 719, 739, 739, 744, 744, 753, 753, 758, 758, 763, 763, 771, 771], "q = (1/2, 1/2, 0)": [59, 59, 70, 70, 73, 73, 78, 78, 88, 88, 96, 96, 96, 96, 105, 105, 111, 111, 113, 113, 119, 119, 125, 125, 132, 132, 135, 135, 141, 141, 145, 145, 149, 149, 154, 154, 161, 161, 165, 165, 176, 176, 180, 180, 184, 184, 186, 186, 194, 194, 197, 197, 197, 197, 203, 203, 204, 204, 215, 215, 217, 217, 224, 224, 233, 233, 234, 234, 240, 240, 250, 250, 253, 253, 260, 260, 265, 265, 268, 268, 278, 278, 281, 281, 288, 288, 297, 297, 304, 304, 306, 306, 325, 325, 332, 332, 351, 351, 360, 360, 365, 365, 378, 378, 476, 476, 485, 485, 488, 488, 496, 496, 503, 503, 506, 506, 521, 521, 525, 525, 528, 528, 535, 535, 545, 545, 547, 547, 571, 571, 585, 585, 592, 592, 604, 604, 619, 619, 630, 630, 637, 637, 653, 653, 656, 656, 662, 662, 680, 680, 690, 690, 705, 705, 714, 714, 735, 735, 737, 737, 757, 757, 758, 758, 767, 767, 780, 780]}, "dispersion_cm-1": {"(ζ, 0, 0)": {"ζ = 0": [0, 0, 0, 55, 65, 72, 75, 79, 80, 83, 84, 91, 95, 96, 98, 107, 110, 110, "…", 759, 762, 765, 768, 786], "ζ = 1/4*": [30, 33, 52, 57, 61, 77, 77, 78, 79, 87, 87, 90, 94, 96, 101, 102, "…", 761, 762, 768, 772, 785], "ζ = 1/2": [48, 58, 59, 67, 68, 70, 81, 81, 82, 85, 85, 86, 92, 98, 99, "…", 760, 764, 772, 775, 783]}, "(0, ζ, 0)": {"ζ = 0": [0, 0, 0, 55, 65, 72, 74, 79, 80, 83, 84, 89, 94, 95, 98, 107, 110, 110, "…", 758, 762, 764, 769, 770], "ζ = 1/4*": [24, 29, 50, 55, 68, 68, 72, 83, 86, 89, 90, 96, 97, 100, 102, "…", 758, 761, 763, 770, 770], "ζ = 1/2": [42, 42, 54, 54, 75, 75, 81, 81, 89, 89, 97, 97, 100, 100, 107, 107, 114, 114, 117, 117, 121, 121, 129, 129, 130, 130, 134, 134, 134, 134, "…", 746, 746, 753, 753, 759, 759, 761, 761, 770, 770]}, "(0, 0, ζ)": {"ζ = 0": [0, 0, 0, 55, 65, 72, 76, 79, 80, 84, 84, 90, 91, 95, 98, 107, 110, 110, "…", 759, 762, 762, 768, 771], "ζ = 1/4*": [22, 25, 49, 57, 65, 69, 76, 79, 80, 83, 88, 90, 91, 100, 104, "…", 759, 761, 762, 769, 771], "ζ = 1/2": [42, 42, 49, 49, 71, 71, 78, 78, 89, 89, 90, 90, 100, 100, 107, 107, 109, 109, 114, 114, 119, 119, 120, 120, 125, 125, 129, 129, 131, 131, "…", 745, 745, 753, 753, 759, 759, 761, 761, 770, 770]}}, "density_of_states": {"bin_width_cm-1": 40, "percent_of_modes": [0, 4, 8, 10, 9, 9, 9, 7, 4, 2, 0, 1, 7, 6, 3, 4, 5, 4, 5, 3]}, "mean_frequency_cm-1": 360, "mean_frequency_by_element_cm-1": {"Ca": 203, "Ga": 253, "O": 452}, "debye_temperature_of_the_mean_frequency_K": 690, "widest_gap_cm-1": 81, "branch_groups": [{"branches": 104, "range_cm-1": [0, 392], "kinetic_energy_percent": {"O": 39, "Ga": 39, "Ca": 23}}, {"branches": 64, "range_cm-1": [473, 786], "kinetic_energy_percent": {"O": 87, "Ga": 12}}], "zero_point_energy_meV_per_atom": 66.9, "vibrational_free_energy_meV_per_atom": {"50 K": 67, "100 K": 65, "200 K": 55, "298 K": 38, "600 K": -51, "1000 K": -224}, "vibrational_entropy_J_per_K_mol_atoms": {"50 K": 1.4, "100 K": 5.4, "200 K": 13.5, "298 K": 20.3, "600 K": 35.2, "1000 K": 47.3}, "isochoric_heat_capacity_J_per_K_mol_atoms": {"50 K": 3.2, "100 K": 8.4, "200 K": 15.2, "298 K": 18.9, "600 K": 23.0, "1000 K": 24.2}, "isochoric_specific_heat_at_298_K_J_per_g_K": 0.544, "mean_on_site_force_constant_N_per_m": {"Ca": 117, "Ga": 385, "O": 237}, "rms_displacement_along_one_axis_at_298_K_Å": {"Ca": 0.097, "Ga": 0.078, "O": 0.101}, "rms_displacement_along_one_axis_at_0_K_Å": {"Ca": 0.051, "Ga": 0.038, "O": 0.06}, "rms_displacement_by_axis_at_298_K_Å": {"Ca": {"a": 0.091, "b": 0.101, "c": 0.098}, "Ga": {"a": 0.085, "b": 0.075, "c": 0.073}, "O": {"a": 0.106, "b": 0.1, "c": 0.099}}}, "ground_state": {"method": "r²SCAN", "program": "dft", "energy_above_hull_meV_per_atom": 1, "magnetic_order": "none"}, "notes_on_the_results": {"notes": ["The zone's boundary is listed only where a wave doubles the cell. The softest mode there has 54% of its kinetic energy on Ga, 26% on O and 20% on Ca."]}, "run_times": {"this_property": ["r²SCAN single point, 386 runs: from 13 s (56 atoms, 16 k-points) to 2.0 min (112 atoms, 8 k-points) on 16 vCPUs, summing to 5.6 h.", "r²SCAN DFPT permittivity and Born charges with their ground state (56 atoms, 18 k-points, further k-points of its own for the field's response): 92 s on 16 vCPUs (AMD EPYC).", "phonopy, phonon spectrum and thermal properties from given force constants (56 atoms): 17 s on 4 vCPUs (AMD EPYC).", "phonopy, phonon density of states from given force constants (56 atoms): 5 s on 4 vCPUs (AMD EPYC).", "phonopy, phonon dispersion from given force constants (56 atoms): 2 s on 4 vCPUs (AMD EPYC).", "Together these used 89 vCPU-hours."]}}